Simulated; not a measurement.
{"formula": "CsPrCdTe3", "space_group": "Cmcm", "property": "band gap under pressure", "method": {"name": "r²SCAN+rVV10, from cells of slightly less and more volume with the shape and atoms relaxed, at 0 K", "program": "our DFT code", "known_error": "In our tests of r²SCAN on nine mostly stiff crystals without moments, the gap's dE/d ln V was on average 1.0 eV from the measured one and its dE/dP 7 meV per GPa, though a soft crystal's error per GPa can be many times that; none of those tests used our PAW files with 4f in the core."}, "notes": ["With 4f held in the core, the band edges are those of the other electrons, and the real crystal may have a 4f level between them.", "The slopes leave out spin–orbit coupling, which can change them.", "The remaining notes are on the crystal's structure and ground state.", "Pr is calculated as trivalent, with its 4f electrons held in the core, so their moment and levels are left out. Its PAW file is pslibrary's, regenerated with an added f projector that was set by agreement with VASP.", "The gap in r²SCAN+rVV10 is typically 20 to 30% too narrow, by our tests.", "With spin–orbit coupling a gap in r²SCAN+rVV10 is usually too narrow, so it needn't be nearer the real one than the gap without.", "The ground state's values with spin–orbit coupling are our DFT code's without it, plus the changes that VASP finds in r²SCAN, since our DFT code can't add it with our PAW files that hold 4f electrons in the core."], "caution": "Some of these results are doubtful; see the notes after them.", "values": {"gap_slope_with_pressure_meV_per_GPa": -115, "gap_slope_with_log_volume_eV": 2.19, "least_direct_gap_slope_with_log_volume_eV": 0.98, "hydrostatic_bulk_modulus_GPa": 18.9}, "structure": {"cell": {"a": 4.607, "b": 16.694, "c": 12.082}, "sites": [["Cs", "4c", 0, 0.2529, 0.25], ["Pr", "4a", 0, 0, 0], ["Cd", "4c", 0, 0.5398, 0.25], ["Te", "4c", 0, 0.9348, 0.25], ["Te", "8f", 0, 0.3713, 0.553]], "relaxed_in": "r²SCAN+rVV10", "starting_structure": "a measured one from the Crystallography Open Database"}, "ground_state": {"method": "r²SCAN+rVV10", "program": "our DFT code", "energy_above_hull_meV_per_atom": 0, "band_gap_eV": 1.76, "band_gap_with_spin_orbit_eV": 1.52, "magnetic_order_without_4f_moments": "none"}, "notes_on_the_results": {"notes": ["With 2% less and more volume (steps of 0.02 in ln V), and the shape and atoms relaxed, the pressure changes by +0.40 and −0.36 GPa, which is a bulk modulus of 18.9 GPa. Each 1% of volume changes a by 0.20%, b by 0.61% and c by 0.19%.", "The r²SCAN+rVV10 gap changes by −45 meV when squeezed and by +42 meV when stretched, so dE/d ln V is 2.19 eV and dE/dP is −115.5 meV per GPa.", "The least direct gap changes by −21 meV when squeezed and by +19 meV when stretched, so its dE/d ln V is 0.98 eV and its dE/dP is −51.6 meV per GPa.", "A slope of under 1 eV in the volume is within the method's error, so even its sign is unsure.", "The remaining notes are on the crystal's structure and ground state.", "The ground state's band edges weren't searched for again with spin–orbit coupling, so its gap with that may be too wide."]}, "run_times": {"this_property": ["Our DFT code, r²SCAN+rVV10 relaxation in a fixed cell, 6 runs (12 atoms, 96 k-points): from 17 s (2 steps) to 32 s (4 steps) on 16 vCPUs (AMD EPYC), summing to 2.2 min.", "Our DFT code, r²SCAN+rVV10 single point with band energies, 3 runs (12 atoms, 24 k-points, bands at 21 k-points): 18 to 27 s each on 4 vCPUs (AMD EPYC), summing to 66 s.", "Together these used 40 vCPU-minutes."]}}